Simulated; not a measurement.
{"material": "Ti₂Pd on Ge(110)", "family": "metallic compounds on silicon and germanium", "design": {"semiconductor": "Ge", "face": "(110)", "contact": "Ti2Pd"}, "name": "Ti₂Pd on Ge(110)", "semiconductor": "Ge", "semiconductor_face": "(110)", "contact": "Ti2Pd", "contact_structure": "relaxed from COD 1522585", "contact_space_group": "I4/mmm", "spin": "none, so any magnetic order is left out", "terminating_element": null, "segregated_element": null, "method": "Periodic cells of alternating semiconductor and contact, each with two interfaces and its own orientation of the contact, which takes the strain. The learned potential PET-MAD chose each cell's endings and arrangement. Our DFT code then relaxed all but the semiconductor's middle in r²SCAN (PAW, 480 eV). A barrier joins r²SCAN's Fermi level to the bulk's HSE06 band edges through the electrostatic potential in that middle, with spin–orbit coupling in the valence edge. It and the interface energy are means of the cell's two interfaces. The interface energy is against the bulk semiconductor and the strained contact, whose strain energy is the learned potential's, at the chemical potentials given, and against the pure element for any added atoms. A relaxation has settled once its forces are under 0.12 eV/Å and the next step promises under 0.03 eV, or once they are under 0.35 eV/Å and two steps have gained under 0.03 eV.", "check_against_measurements": {"summary": "This method failed its comparison with measurements on such contacts. Against published barriers of 12 compound contacts on Si and Ge, half of them sputtered nitrides and most with one reading, it was 0.30 eV off (root mean square). The difference between two contacts was 0.36 eV off, which is worse than the 0.26 eV of predicting none, and had the right sign in only 7 of 18 pairs that differ by 0.2 eV or more. Three of the nitrides, including the worst miss, had an amorphous layer at the interface, which the calculation lacks, but it fails without them too. SiGe and interface energies are unchecked. So these values are this method's, and aren't known to be a real contact's.", "properties": {}}, "known_limit": "In the comparison with measurements, six of the seven contacts on Ge whose electron barriers were calculated under 0.35 eV measure 0.49 to 0.60 eV. So a low calculated electron barrier on Ge, or a high one for holes, is probably not a real contact's.", "notes": ["every interface is clean and at 0 K; the search lets the outer 3 to 4 Å of each crystal mix, which for a reactive metal can take up most or all of the contact, as that may be only 11 Å thick", "the search is short and can miss the lowest arrangement, and the barriers have no image lowering or band bending", "the k-mesh is shifted to leave out the zone's centre, so states at a band's very edge aren't sampled; a negative barrier means that the Fermi level lies in the band, and its size is rough", "VASP supplied the band edges' small steps from the k-mesh to the true extrema, and the spin–orbit shift"], "caution": "Some of these results are doubtful; see the notes after them.", "electron_barrier_eV": 0.5, "hole_barrier_eV": 0.15, "hse06_band_gap_eV": 0.65, "interface_energy_J_per_m2": 0.08, "values_are": "means over the cells", "cells_without_a_result": 0, "barrier_standard_error_eV": 0.07, "barrier_standard_error_is": "from the 0.14 eV by which such a contact's cells usually scatter", "chemical_potentials_against_the_elements_eV": {"Ge": 0.0, "Ti": -0.35, "Pd": -0.7}, "cells": [{"contact_face": "(001)", "contact_strains_percent": [5.7, -0.4], "area_angstrom2": 91.1, "formula": "Ge101Pd18Ti56", "electron_barrier_eV": 0.51, "hole_barrier_eV": 0.14, "interface_energy_J_per_m2": 0.09, "rough_electron_barriers_at_the_semiconductors_upper_and_lower_faces_from_the_field_in_its_middle_eV": [0.36, 0.66], "depth_of_the_deepest_atom_whose_bonding_differs_from_the_bulks_angstrom": 4.1, "k_mesh": [4, 4, 1], "largest_force_eV_per_angstrom": 0.092, "relaxation_settled": true, "thickest_mixed_layer_angstrom": 5.1, "contact_atoms": 74, "contact_atoms_over_3.6_angstrom_from_the_semiconductors": 24, "structure_from_the_learned_potential": {"lattice_angstrom": [[8.027, 5.676, 0.0], [-8.027, 5.676, 0.0], [3.075, -0.082, 37.203]], "species": ["Pd", "Pd", "Pd", "Pd", "Pd", "Pd", "Pd", "Pd", "Ti", "Ti", "Ti", "Ge", "Pd", "Ti", "Ti", "Ti", "Ti", "Ti", "Ge", "Ti", "Ti", "Ti", "Ti", "Ge", "Ti", "Ti", "Ti", "Ti", "Ge", "Ge", "Ge", "Ge", "Ge", "Ge", "Ti", "Ti", "Ti", "Ge", "Ge", "Ge", "Ge", "Ge", "Ge", "Ge", "Ge", "Ge", "Ge", "Ge", "Ge", "Ge", "Ge", "Ge", "Ge", "Ge", "Ge", "Ge", "Ge", "Ge", "Ge", "Ge", "Ge", "Ge", "Ge", "Ge", "Ge", "Ge", "Ge", "Ge", "Ge", "Ge", "Ge", "Ge", "Ge", "Ge", "Ge", "Ge", "Ge", "Ge", "Ge", "Ge", "Ge", "Ge", "Ge", "Ge", "Ge", "Ge", "Ge", "Ge", "Ge", "Ge", "Ge", "Ge", "Ge", "Ge", "Ge", "Ge", "Ge", "Ge", "Ge", "Ge", "Ge", "Ge", "Ge", "Ge", "Ge", "Ge", "Ge", "Ge", "Ge", "Ge", "Ge", "Ge", "Ge", "Ge", "Ti", "Ge", "Ge", "Ti", "Ge", "Ti", "Ge", "Ge", "Ge", "Ge", "Ge", "Ti", "Ti", "Ti", "Ge", "Ti", "Ti", "Ti", "Ti", "Ti", "Ge", "Ge", "Ge", "Ge", "Ge", "Ti", "Ti", "Ti", "Ge", "Ti", "Ti", "Ti", "Ti", "Ti", "Pd", "Pd", "Pd", "Pd", "Pd", "Pd", "Pd", "Pd", "Pd", "Ti", "Ti", "Ti", "Ti", "Ti", "Ti", "Ti", "Ti", "Ti", "Ti", "Ti", "Ti", "Ti", "Ti", "Ti", "Ti", "Ti", "Ti"], "cartesian_positions_angstrom": [[-4.727, 7.399, -16.383], [-1.07, 0.633, -16.287], [-3.882, 2.673, -16.144], [2.514, 5.76, -16.161], [0.629, 3.379, -16.132], [-6.741, 4.501, -16.065], [5.045, 3.991, -16.227], [-0.624, 7.954, -16.001], [-2.097, 5.198, -15.856], [1.264, 1.203, -14.834], [1.718, 7.838, -14.835], [-4.556, 5.379, -14.766], [0.12, 5.632, -14.432], [4.575, 5.943, -14.473], [-1.596, 2.341, -14.452], [-2.893, 7.63, -14.403], [2.783, 3.751, -14.31], [-0.925, 10.223, -14.245], [-4.05, 2.568, -13.391], [0.314, 3.431, -13.076], [-2.633, 4.812, -13.089], [-0.394, 7.734, -13.0], [-6.223, 4.178, -12.937], [0.298, 0.842, -12.595], [2.514, 6.223, -12.629], [4.869, 3.944, -12.373], [-5.158, 7.185, -12.407], [5.778, 6.614, -11.983], [-2.542, 7.075, -11.74], [-0.642, 9.966, -11.614], [2.286, 3.932, -11.506], [-4.52, 5.0, -11.228], [-1.665, 3.341, -11.29], [1.315, 7.838, -11.056], [-0.142, 5.48, -11.092], [-4.184, 2.712, -10.252], [0.492, 2.462, -10.226], [4.07, 5.65, -10.308], [-0.292, 0.126, -9.614], [-5.682, 6.536, -9.566], [-2.113, 6.566, -9.356], [-2.018, 2.327, -8.489], [-3.916, 4.906, -8.509], [0.466, 6.601, -8.976], [-0.128, 4.176, -8.217], [2.006, 8.385, -8.175], [3.99, 4.386, -8.135], [2.053, 2.88, -8.008], [-2.097, 8.561, -7.968], [-0.007, 9.824, -7.893], [2.007, 7.095, -6.02], [-2.007, 7.095, -6.02], [6.02, 7.095, -6.02], [-6.02, 7.095, -6.02], [-4.013, 5.676, -6.02], [0.0, 0.0, -6.02], [0.0, 5.676, -6.02], [4.013, 5.676, -6.02], [-4.013, 4.257, -4.013], [0.0, 9.932, -4.013], [0.0, 4.257, -4.013], [4.013, 4.257, -4.013], [-2.007, 8.514, -4.013], [2.007, 2.838, -4.013], [2.007, 8.514, -4.013], [-2.007, 2.838, -4.013], [-2.007, 7.095, -2.007], [-6.02, 7.095, -2.007], [2.007, 7.095, -2.007], [6.02, 7.095, -2.007], [-8.027, 5.676, -2.007], [4.013, 5.676, -2.007], [-4.013, 5.676, -2.007], [0.0, 5.676, -2.007], [0.0, 9.932, 0.0], [4.013, 4.257, 0.0], [-4.013, 4.257, 0.0], [0.0, 4.257, 0.0], [2.007, 2.838, 0.0], [-2.007, 2.838, 0.0], [-2.007, 8.514, 0.0], [2.007, 8.514, 0.0], [-6.02, 7.095, 2.007], [6.02, 7.095, 2.007], [-2.007, 7.095, 2.007], [2.007, 7.095, 2.007], [4.013, 5.676, 2.007], [0.0, 5.676, 2.007], [-8.027, 5.676, 2.007], [-4.013, 5.676, 2.007], [4.013, 4.257, 4.013], [0.0, 4.257, 4.013], [0.0, 9.932, 4.013], [-4.013, 4.257, 4.013], [-2.007, 2.838, 4.013], [2.007, 8.514, 4.013], [2.007, 2.838, 4.013], [-2.007, 8.514, 4.013], [6.02, 7.095, 6.02], [2.007, 7.095, 6.02], [-6.02, 7.095, 6.02], [-2.007, 7.095, 6.02], [0.0, 5.676, 6.02], [-4.013, 5.676, 6.02], [4.013, 5.676, 6.02], [0.0, 0.0, 6.02], [2.166, 8.581, 7.933], [2.221, 2.703, 8.078], [0.018, 9.779, 7.933], [4.155, 4.278, 8.014], [-1.999, 8.417, 8.11], [-2.735, 2.32, 8.298], [0.466, 4.479, 8.407], [-4.048, 4.562, 8.205], [3.324, 6.518, 9.301], [-0.651, 2.507, 9.602], [0.167, 0.113, 9.638], [1.599, 8.375, 10.472], [-5.135, 6.139, 10.086], [2.672, 3.332, 10.496], [1.071, 5.855, 10.478], [4.812, 4.865, 10.55], [-2.816, 7.924, 10.493], [-3.958, 2.633, 11.02], [-2.824, 5.004, 11.684], [-1.893, 1.006, 11.677], [-0.253, 4.002, 11.638], [0.964, 1.1, 11.797], [-0.094, 9.757, 11.772], [-0.902, 7.056, 12.056], [-5.347, 4.284, 12.719], [3.187, 5.749, 12.489], [5.574, 3.827, 12.813], [-4.283, 7.043, 12.595], [1.378, 7.606, 13.023], [1.774, 3.193, 13.021], [-3.237, 2.483, 13.424], [-1.179, 5.099, 13.81], [-0.498, -0.007, 13.703], [-0.668, 2.565, 14.229], [1.224, 5.353, 14.547], [-6.187, 6.549, 14.571], [-2.284, 7.458, 14.461], [-0.059, 8.969, 14.723], [5.13, 5.924, 14.644], [3.591, 3.492, 14.7], [-3.528, 4.842, 14.712], [2.84, 7.87, 15.012], [-5.822, 4.411, 16.168], [1.398, 3.015, 16.26], [3.097, 5.471, 16.471], [-0.984, 4.713, 16.349], [-0.396, 0.494, 16.25], [-2.766, 2.414, 16.231], [-4.134, 6.912, 16.303], [-2.296, 9.488, 16.273], [0.726, 7.164, 16.509], [-0.741, 2.657, 17.904], [1.008, 5.095, 18.077], [2.837, 7.705, 17.88], [-6.208, 6.498, 17.811], [3.575, 3.354, 17.907], [5.408, 5.893, 17.834], [-3.456, 4.536, 17.723], [-1.707, 7.074, 17.592], [0.093, 9.59, 17.726], [-0.347, 0.444, 19.506], [1.476, 2.877, 19.671], [3.26, 5.607, 19.724], [-5.693, 4.192, 19.426], [-3.905, 6.775, 19.37], [-2.148, 9.313, 19.368], [-3.028, 2.379, 19.496], [-1.36, 4.937, 19.563], [0.533, 7.401, 19.473]]}, "structure_relaxed_in_r2scan": {"lattice_angstrom": [[8.027, 5.676, 0.0], [-8.027, 5.676, 0.0], [3.072, -0.238, 37.18]], "species": ["Pd", "Pd", "Pd", "Pd", "Pd", "Pd", "Pd", "Pd", "Ti", "Ti", "Ti", "Ge", "Pd", "Ti", "Ti", "Ti", "Ti", "Ti", "Ge", "Ti", "Ti", "Ti", "Ti", "Ge", "Ti", "Ti", "Ti", "Ti", "Ge", "Ge", "Ge", "Ge", "Ge", "Ge", "Ti", "Ti", "Ti", "Ge", "Ge", "Ge", "Ge", "Ge", "Ge", "Ge", "Ge", "Ge", "Ge", "Ge", "Ge", "Ge", "Ge", "Ge", "Ge", "Ge", "Ge", "Ge", "Ge", "Ge", "Ge", "Ge", "Ge", "Ge", "Ge", "Ge", "Ge", "Ge", "Ge", "Ge", "Ge", "Ge", "Ge", "Ge", "Ge", "Ge", "Ge", "Ge", "Ge", "Ge", "Ge", "Ge", "Ge", "Ge", "Ge", "Ge", "Ge", "Ge", "Ge", "Ge", "Ge", "Ge", "Ge", "Ge", "Ge", "Ge", "Ge", "Ge", "Ge", "Ge", "Ge", "Ge", "Ge", "Ge", "Ge", "Ge", "Ge", "Ge", "Ge", "Ge", "Ge", "Ge", "Ge", "Ge", "Ge", "Ge", "Ti", "Ge", "Ge", "Ti", "Ge", "Ti", "Ge", "Ge", "Ge", "Ge", "Ge", "Ti", "Ti", "Ti", "Ge", "Ti", "Ti", "Ti", "Ti", "Ti", "Ge", "Ge", "Ge", "Ge", "Ge", "Ti", "Ti", "Ti", "Ge", "Ti", "Ti", "Ti", "Ti", "Ti", "Pd", "Pd", "Pd", "Pd", "Pd", "Pd", "Pd", "Pd", "Pd", "Ti", "Ti", "Ti", "Ti", "Ti", "Ti", "Ti", "Ti", "Ti", "Ti", "Ti", "Ti", "Ti", "Ti", "Ti", "Ti", "Ti", "Ti"], "cartesian_positions_angstrom": [[-4.662, 7.549, -16.423], [-1.018, 0.762, -16.237], [-3.886, 3.38, -15.606], [2.573, 5.728, -16.256], [0.494, 3.485, -16.154], [-6.653, 4.599, -15.945], [5.082, 4.146, -16.276], [-0.49, 8.104, -15.936], [-1.972, 5.65, -15.746], [1.308, 1.457, -14.798], [1.983, 7.551, -14.634], [-4.535, 5.708, -14.672], [0.326, 5.604, -14.403], [4.52, 5.971, -14.262], [-1.633, 2.343, -14.361], [-3.089, 7.974, -14.322], [2.695, 4.001, -14.171], [-1.033, 10.392, -14.189], [-3.944, 2.6, -13.072], [0.252, 3.437, -12.996], [-2.473, 5.027, -13.279], [-0.6, 7.713, -13.206], [-6.137, 4.262, -13.091], [0.297, 0.84, -12.594], [2.725, 6.273, -12.166], [4.757, 4.01, -12.149], [-5.211, 7.195, -12.277], [5.851, 6.608, -11.777], [-2.619, 7.12, -11.703], [-0.672, 9.932, -11.628], [2.205, 3.898, -11.419], [-4.421, 5.005, -11.27], [-1.783, 3.473, -11.327], [1.123, 8.151, -11.295], [-0.148, 5.582, -11.061], [-4.19, 2.754, -10.142], [0.398, 2.502, -10.179], [4.213, 5.754, -9.96], [-0.38, 0.179, -9.557], [-5.778, 6.558, -9.578], [-1.985, 6.428, -9.364], [-2.03, 2.41, -8.403], [-3.977, 5.012, -8.526], [1.738, 6.488, -9.495], [-0.196, 4.421, -8.331], [2.119, 8.523, -8.038], [4.029, 4.234, -8.016], [1.962, 2.893, -8.0], [-2.014, 8.451, -8.007], [-0.002, 9.809, -7.907], [2.007, 7.095, -6.02], [-2.007, 7.095, -6.02], [6.02, 7.095, -6.02], [-6.02, 7.095, -6.02], [-4.013, 5.676, -6.02], [0.0, 0.0, -6.02], [0.0, 5.676, -6.02], [4.013, 5.676, -6.02], [-4.013, 4.257, -4.013], [0.0, 9.932, -4.013], [0.0, 4.257, -4.013], [4.013, 4.257, -4.013], [-2.007, 8.514, -4.013], [2.007, 2.838, -4.013], [2.007, 8.514, -4.013], [-2.007, 2.838, -4.013], [-2.007, 7.095, -2.007], [-6.02, 7.095, -2.007], [2.007, 7.095, -2.007], [6.02, 7.095, -2.007], [-8.027, 5.676, -2.007], [4.013, 5.676, -2.007], [-4.013, 5.676, -2.007], [0.0, 5.676, -2.007], [0.0, 9.932, 0.0], [4.013, 4.257, 0.0], [-4.013, 4.257, 0.0], [0.0, 4.257, 0.0], [2.007, 2.838, 0.0], [-2.007, 2.838, 0.0], [-2.007, 8.514, 0.0], [2.007, 8.514, 0.0], [-6.02, 7.095, 2.007], [6.02, 7.095, 2.007], [-2.007, 7.095, 2.007], [2.007, 7.095, 2.007], [4.013, 5.676, 2.007], [0.0, 5.676, 2.007], [-8.027, 5.676, 2.007], [-4.013, 5.676, 2.007], [4.013, 4.257, 4.013], [0.0, 4.257, 4.013], [0.0, 9.932, 4.013], [-4.013, 4.257, 4.013], [-2.007, 2.838, 4.013], [2.007, 8.514, 4.013], [2.007, 2.838, 4.013], [-2.007, 8.514, 4.013], [6.02, 7.095, 6.02], [2.007, 7.095, 6.02], [-6.02, 7.095, 6.02], [-2.007, 7.095, 6.02], [0.0, 5.676, 6.02], [-4.013, 5.676, 6.02], [4.013, 5.676, 6.02], [0.0, 0.0, 6.02], [2.133, 8.581, 7.954], [2.21, 2.614, 8.086], [-0.013, 9.82, 7.967], [4.105, 4.265, 8.0], [-2.027, 8.456, 8.088], [-2.765, 2.355, 8.297], [0.464, 4.499, 8.394], [-4.108, 4.589, 8.208], [3.274, 6.532, 9.264], [-0.684, 2.64, 9.661], [0.068, 0.166, 9.684], [1.551, 8.395, 10.49], [-5.191, 6.273, 9.959], [2.635, 3.559, 10.356], [0.955, 5.92, 10.448], [4.897, 4.985, 10.464], [-2.84, 8.033, 10.454], [-4.002, 2.697, 10.983], [-2.773, 4.995, 11.809], [-1.868, 1.1, 11.672], [-0.238, 4.087, 11.81], [0.959, 1.156, 11.808], [-0.058, 9.72, 11.886], [-0.927, 7.083, 12.087], [-5.301, 4.298, 12.771], [3.175, 5.893, 12.328], [5.484, 3.932, 12.73], [-4.287, 7.031, 12.421], [1.394, 7.665, 13.066], [1.935, 3.274, 12.9], [-3.135, 2.551, 13.41], [-1.096, 5.202, 14.025], [-0.507, -0.005, 13.748], [-0.482, 2.569, 14.192], [1.372, 5.329, 14.472], [-6.085, 6.61, 14.512], [-2.397, 7.5, 14.37], [-0.119, 8.878, 14.815], [5.091, 5.956, 14.638], [3.585, 3.493, 14.75], [-3.511, 4.888, 14.766], [2.932, 7.949, 15.051], [-5.882, 4.512, 16.097], [1.399, 2.969, 16.343], [3.123, 5.407, 16.537], [-0.954, 4.778, 16.455], [-0.344, 0.484, 16.282], [-2.593, 2.45, 16.121], [-4.075, 6.951, 16.374], [-2.342, 9.488, 16.3], [0.822, 7.119, 16.475], [-0.748, 2.665, 17.922], [1.047, 5.103, 18.143], [2.926, 7.696, 17.891], [-6.186, 6.493, 17.859], [3.539, 3.343, 18.01], [5.434, 5.916, 17.84], [-3.435, 4.494, 17.748], [-1.639, 7.058, 17.613], [0.153, 9.595, 17.741], [-0.331, 0.472, 19.574], [1.317, 2.908, 19.799], [3.308, 5.636, 19.741], [-5.618, 4.183, 19.48], [-3.867, 6.709, 19.398], [-2.128, 9.271, 19.319], [-2.958, 2.376, 19.669], [-1.325, 4.928, 19.593], [0.627, 7.414, 19.454]]}}, {"contact_face": "(001)", "contact_strains_percent": [2.3, -3.5], "area_angstrom2": 113.9, "formula": "Ge140Pd36Ti76", "electron_barrier_eV": 0.49, "hole_barrier_eV": 0.16, "interface_energy_J_per_m2": 0.07, "depth_of_the_deepest_atom_whose_bonding_differs_from_the_bulks_angstrom": 3.6, "k_mesh": [4, 2, 1], "largest_force_eV_per_angstrom": 0.059, "relaxation_settled": true, "thickest_mixed_layer_angstrom": 3.8, "contact_atoms": 112, "contact_atoms_over_3.6_angstrom_from_the_semiconductors": 54, "structure_from_the_learned_potential": {"lattice_angstrom": [[-8.027, 5.676, 0.0], [-4.013, -11.351, 0.0], [-0.373, -0.009, 42.388]], "species": ["Pd", "Pd", "Pd", "Pd", "Pd", "Pd", "Pd", "Pd", "Pd", "Pd", "Pd", "Ge", "Ge", "Ti", "Ti", "Pd", "Ti", "Ti", "Ti", "Ge", "Ti", "Ti", "Ge", "Ti", "Ge", "Ti", "Ti", "Ge", "Ge", "Ge", "Ti", "Ge", "Ge", "Ge", "Ti", "Ti", "Ge", "Ti", "Ge", "Ge", "Ge", "Ge", "Ge", "Ge", "Ge", "Ge", "Ge", "Ge", "Ge", "Ge", "Ge", "Ge", "Ge", "Ge", "Ge", "Ge", "Ge", "Ge", "Ge", "Ge", "Ge", "Ge", "Ge", "Ge", "Ge", "Ge", "Ge", "Ge", "Ge", "Ge", "Ge", "Ge", "Ge", "Ge", "Ge", "Ge", "Ge", "Ge", "Ge", "Ge", "Ge", "Ge", "Ge", "Ge", "Ge", "Ge", "Ge", "Ge", "Ge", "Ge", "Ge", "Ge", "Ge", "Ge", "Ge", "Ge", "Ge", "Ge", "Ge", "Ge", "Ge", "Ge", "Ge", "Ge", "Ge", "Ge", "Ge", "Ge", "Ge", "Ge", "Ge", "Ge", "Ge", "Ge", "Ge", "Ge", "Ge", "Ge", "Ge", "Ge", "Ge", "Ge", "Ge", "Ge", "Ge", "Ge", "Ge", "Ge", "Ge", "Ge", "Ge", "Ge", "Ge", "Ge", "Ge", "Ge", "Ge", "Ge", "Ge", "Ge", "Ge", "Ge", "Ge", "Ge", "Ge", "Ge", "Ge", "Ge", "Ge", "Ge", "Ge", "Ge", "Ge", "Ti", "Ge", "Ge", "Ge", "Ti", "Ge", "Ge", "Ti", "Ge", "Ti", "Ti", "Ti", "Ti", "Ge", "Ge", "Ti", "Ge", "Ti", "Ti", "Ti", "Ti", "Ti", "Ge", "Ti", "Ge", "Ge", "Ge", "Pd", "Pd", "Pd", "Pd", "Pd", "Pd", "Pd", "Pd", "Pd", "Pd", "Pd", "Pd", "Ti", "Ti", "Ti", "Ti", "Ti", "Ti", "Ti", "Ti", "Ti", "Ti", "Ti", "Ti", "Ti", "Ti", "Ti", "Ti", "Ti", "Ti", "Ti", "Ti", "Ti", "Ti", "Ti", "Ti", "Pd", "Pd", "Pd", "Pd", "Pd", "Pd", "Pd", "Pd", "Pd", "Pd", "Pd", "Pd", "Ti", "Ti", "Ti", "Ti", "Ti", "Ti", "Ti", "Ti", "Ti", "Ti", "Ti", "Ti", "Ti", "Ti", "Ti", "Ti", "Ti", "Ti", "Ti", "Ti", "Ti", "Ti", "Ti", "Ti"], "cartesian_positions_angstrom": [[-2.544, 0.674, -15.381], [-5.603, 1.597, -15.5], [-8.803, -7.064, -15.426], [-8.422, 2.452, -15.408], [-9.447, -0.248, -15.314], [-5.64, -7.915, -15.189], [-3.623, -2.091, -15.214], [-4.699, -4.97, -15.132], [-6.606, -1.096, -14.978], [-7.691, 5.241, -15.132], [-10.922, -3.288, -15.012], [-6.549, -3.433, -14.043], [-2.639, -4.162, -13.721], [-8.829, -2.286, -13.791], [-9.609, -5.225, -13.714], [-7.049, -5.866, -13.724], [-6.343, 3.229, -13.467], [-8.151, 0.712, -13.124], [-1.331, -1.934, -13.375], [-3.163, -0.167, -13.147], [-3.61, 2.527, -13.205], [-5.064, -9.87, -13.081], [-5.54, 0.6, -13.256], [-3.074, -6.582, -12.918], [-5.507, -7.345, -12.567], [-4.945, -4.626, -12.31], [-6.32, -1.613, -11.952], [-10.647, -3.384, -12.192], [-7.572, 5.226, -12.227], [-3.705, -2.361, -11.774], [-8.031, -4.002, -11.785], [-8.554, -6.783, -11.83], [-8.911, -1.254, -11.494], [-7.905, 2.772, -11.44], [-2.019, -4.239, -10.997], [-5.527, 1.812, -10.916], [-2.719, 1.525, -10.744], [-1.71, -1.05, -10.62], [-4.36, -0.429, -10.16], [-5.979, -3.823, -10.089], [-3.984, -5.645, -10.127], [-9.879, -3.956, -9.799], [-7.784, 0.374, -9.985], [-7.812, -5.487, -9.726], [-7.683, 5.803, -9.705], [-6.018, 3.877, -9.311], [-2.064, -3.175, -8.388], [-5.85, 1.548, -8.452], [-6.069, -8.691, -8.269], [-4.149, -7.067, -8.092], [-5.979, -2.749, -7.931], [-3.878, -1.486, -7.987], [-10.027, -2.586, -7.866], [-7.951, -1.279, -8.058], [-7.97, -7.124, -7.94], [-8.141, 4.06, -7.92], [-6.02, -4.257, -6.02], [-6.02, 1.419, -6.02], [-2.007, -4.257, -6.02], [-2.007, 1.419, -6.02], [-10.033, -4.257, -6.02], [-4.013, 0.0, -6.02], [-8.027, -5.676, -6.02], [0.0, 0.0, -6.02], [-4.013, -5.676, -6.02], [-8.027, 0.0, -6.02], [-4.013, -1.419, -4.013], [-8.027, -7.095, -4.013], [-8.027, 4.257, -4.013], [-4.013, -7.095, -4.013], [-8.027, -1.419, -4.013], [-6.02, -8.514, -4.013], [-6.02, -2.838, -4.013], [-10.033, -2.838, -4.013], [-2.007, -2.838, -4.013], [-6.02, 2.838, -4.013], [-2.007, 1.419, -2.007], [-6.02, -4.257, -2.007], [-10.033, -4.257, -2.007], [-2.007, -4.257, -2.007], [-6.02, 1.419, -2.007], [-4.013, -5.676, -2.007], [-4.013, 0.0, -2.007], [-8.027, 0.0, -2.007], [0.0, 0.0, -2.007], [-8.027, -5.676, -2.007], [-4.013, -7.095, 0.0], [-4.013, -1.419, 0.0], [-8.027, -1.419, 0.0], [-8.027, 4.257, 0.0], [-8.027, -7.095, 0.0], [-2.007, -2.838, 0.0], [-6.02, -8.514, 0.0], [-6.02, 2.838, 0.0], [-10.033, -2.838, 0.0], [-6.02, -2.838, 0.0], [-2.007, -4.257, 2.007], [-2.007, 1.419, 2.007], [-6.02, 1.419, 2.007], [-10.033, -4.257, 2.007], [-6.02, -4.257, 2.007], [0.0, 0.0, 2.007], [-4.013, -5.676, 2.007], [-8.027, -5.676, 2.007], [-8.027, 0.0, 2.007], [-4.013, 0.0, 2.007], [-8.027, 4.257, 4.013], [-4.013, -7.095, 4.013], [-8.027, -7.095, 4.013], [-8.027, -1.419, 4.013], [-4.013, -1.419, 4.013], [-10.033, -2.838, 4.013], [-2.007, -2.838, 4.013], [-6.02, -2.838, 4.013], [-6.02, 2.838, 4.013], [-6.02, -8.514, 4.013], [-10.033, -4.257, 6.02], [-2.007, -4.257, 6.02], [-6.02, -4.257, 6.02], [-6.02, 1.419, 6.02], [-2.007, 1.419, 6.02], [-8.027, 0.0, 6.02], [0.0, 0.0, 6.02], [-4.013, 0.0, 6.02], [-8.027, -5.676, 6.02], [-4.013, -5.676, 6.02], [-4.005, -7.2, 7.944], [-8.026, -7.091, 8.008], [-8.036, 4.239, 7.993], [-6.045, -8.533, 7.982], [-6.037, -2.823, 8.022], [-2.058, -2.812, 8.034], [-6.011, 2.834, 8.036], [-4.05, -1.367, 8.101], [-9.978, -2.884, 8.121], [-8.02, -1.368, 8.137], [-4.047, -5.8, 9.9], [-2.084, -4.361, 9.925], [-12.002, -5.558, 9.908], [-6.023, -4.314, 9.962], [-7.9, -5.912, 10.152], [-6.018, 1.511, 10.12], [-6.045, -9.781, 10.117], [-4.009, 0.038, 10.18], [-9.87, -4.325, 10.241], [-8.044, 0.006, 10.291], [-6.526, -7.732, 11.584], [-8.199, 4.214, 11.748], [-3.816, -7.298, 11.909], [-6.348, -2.956, 12.024], [-6.015, 3.141, 12.1], [-2.65, -3.5, 12.11], [-4.903, -0.931, 12.323], [-4.106, -9.986, 12.404], [-9.439, -4.042, 12.789], [-8.543, -0.346, 12.858], [-4.95, -4.93, 13.167], [-2.321, -0.793, 13.017], [-2.686, 1.688, 13.223], [-6.423, 0.992, 13.377], [-8.744, 2.462, 13.756], [-8.416, -6.715, 13.849], [-2.736, -5.834, 14.055], [-5.738, -7.231, 14.035], [-7.217, -4.231, 14.088], [-4.01, -2.703, 14.121], [-7.974, 5.008, 14.266], [-3.201, -8.474, 14.367], [-4.421, 0.097, 14.821], [-6.287, -1.903, 15.11], [-6.302, 3.1, 15.072], [-8.863, -2.216, 15.157], [-9.95, -5.037, 15.192], [-5.215, -9.931, 15.338], [-7.849, 0.43, 15.447], [-3.775, 2.555, 15.48], [-2.015, -1.339, 15.722], [-2.355, -3.948, 15.756], [-7.11, -5.863, 16.08], [-4.151, -6.964, 16.156], [-4.911, -4.57, 16.072], [-8.41, 2.637, 16.914], [-7.73, 5.333, 16.997], [-10.844, -3.278, 17.073], [-9.949, -0.459, 17.084], [-4.206, -2.003, 17.016], [-6.209, -7.943, 17.205], [-8.107, -3.955, 17.19], [-3.126, 0.64, 17.242], [-9.064, -6.998, 17.272], [-5.946, 1.524, 17.284], [-7.094, -1.256, 17.39], [-4.059, -6.882, 18.763], [-9.057, -2.193, 18.831], [-5.966, -3.244, 18.684], [-4.947, -9.84, 18.589], [-9.972, -5.061, 18.804], [-6.996, -5.955, 18.866], [-1.94, -1.277, 18.658], [-6.961, 3.481, 18.894], [-4.042, 2.519, 18.905], [-3.026, -4.061, 18.506], [-8.012, 0.692, 18.775], [-5.019, -0.344, 18.846], [-5.957, -7.922, 20.45], [-11.098, -3.137, 20.463], [-7.984, -4.072, 20.566], [-2.92, 0.59, 20.479], [-8.068, 5.4, 20.522], [-8.99, -6.912, 20.635], [-3.943, -2.279, 20.426], [-9.1, 2.534, 20.488], [-6.007, 1.545, 20.636], [-4.935, -5.01, 20.506], [-10.097, -0.231, 20.429], [-7.002, -1.296, 20.541], [-3.85, 2.522, 22.178], [-5.012, -9.707, 22.25], [-10.109, -4.972, 22.158], [-4.872, -0.399, 22.134], [-2.031, -1.298, 22.204], [-7.098, 3.488, 22.161], [-5.871, -3.206, 22.195], [-3.025, -4.132, 22.29], [-8.146, 0.624, 22.153], [-6.864, -6.001, 22.123], [-4.011, -6.908, 22.124], [-9.162, -2.154, 22.094], [-5.957, -7.79, 23.921], [-11.047, -3.088, 23.851], [-8.013, -4.104, 23.745], [-2.961, 0.62, 23.822], [-8.039, 5.386, 23.77], [-8.975, -6.891, 23.761], [-4.003, -2.249, 23.872], [-9.053, 2.486, 23.815], [-5.963, 1.552, 23.702], [-5.006, -5.08, 23.973], [-10.066, -0.362, 23.905], [-7.022, -1.31, 23.685], [-3.951, 2.536, 25.504], [-4.993, -9.794, 25.583], [-10.07, -5.01, 25.537], [-4.995, -0.34, 25.49], [-1.994, -1.299, 25.579], [-7.034, 3.476, 25.402], [-6.088, -3.093, 25.603], [-3.021, -4.074, 25.672], [-7.924, 0.54, 25.438], [-7.111, -5.88, 25.747], [-3.956, -6.941, 25.817], [-8.943, -2.288, 25.598]]}, "structure_relaxed_in_r2scan": {"lattice_angstrom": [[-8.027, 5.676, 0.0], [-4.013, -11.351, 0.0], [-0.345, 0.008, 42.394]], "species": ["Pd", "Pd", "Pd", "Pd", "Pd", "Pd", "Pd", "Pd", "Pd", "Pd", "Pd", "Ge", "Ge", "Ti", "Ti", "Pd", "Ti", "Ti", "Ti", "Ge", "Ti", "Ti", "Ge", "Ti", "Ge", "Ti", "Ti", "Ge", "Ge", "Ge", "Ti", "Ge", "Ge", "Ge", "Ti", "Ti", "Ge", "Ti", "Ge", "Ge", "Ge", "Ge", "Ge", "Ge", "Ge", "Ge", "Ge", "Ge", "Ge", "Ge", "Ge", "Ge", "Ge", "Ge", "Ge", "Ge", "Ge", "Ge", "Ge", "Ge", "Ge", "Ge", "Ge", "Ge", "Ge", "Ge", "Ge", "Ge", "Ge", "Ge", "Ge", "Ge", "Ge", "Ge", "Ge", "Ge", "Ge", "Ge", "Ge", "Ge", "Ge", "Ge", "Ge", "Ge", "Ge", "Ge", "Ge", "Ge", "Ge", "Ge", "Ge", "Ge", "Ge", "Ge", "Ge", "Ge", "Ge", "Ge", "Ge", "Ge", "Ge", "Ge", "Ge", "Ge", "Ge", "Ge", "Ge", "Ge", "Ge", "Ge", "Ge", "Ge", "Ge", "Ge", "Ge", "Ge", "Ge", "Ge", "Ge", "Ge", "Ge", "Ge", "Ge", "Ge", "Ge", "Ge", "Ge", "Ge", "Ge", "Ge", "Ge", "Ge", "Ge", "Ge", "Ge", "Ge", "Ge", "Ge", "Ge", "Ge", "Ge", "Ge", "Ge", "Ge", "Ge", "Ge", "Ge", "Ge", "Ge", "Ge", "Ge", "Ge", "Ge", "Ti", "Ge", "Ge", "Ge", "Ti", "Ge", "Ge", "Ti", "Ge", "Ti", "Ti", "Ti", "Ti", "Ge", "Ge", "Ti", "Ge", "Ti", "Ti", "Ti", "Ti", "Ti", "Ge", "Ti", "Ge", "Ge", "Ge", "Pd", "Pd", "Pd", "Pd", "Pd", "Pd", "Pd", "Pd", "Pd", "Pd", "Pd", "Pd", "Ti", "Ti", "Ti", "Ti", "Ti", "Ti", "Ti", "Ti", "Ti", "Ti", "Ti", "Ti", "Ti", "Ti", "Ti", "Ti", "Ti", "Ti", "Ti", "Ti", "Ti", "Ti", "Ti", "Ti", "Pd", "Pd", "Pd", "Pd", "Pd", "Pd", "Pd", "Pd", "Pd", "Pd", "Pd", "Pd", "Ti", "Ti", "Ti", "Ti", "Ti", "Ti", "Ti", "Ti", "Ti", "Ti", "Ti", "Ti", "Ti", "Ti", "Ti", "Ti", "Ti", "Ti", "Ti", "Ti", "Ti", "Ti", "Ti", "Ti"], "cartesian_positions_angstrom": [[-2.568, 0.629, -15.452], [-5.619, 1.554, -15.488], [-8.778, -7.128, -15.356], [-8.505, 2.461, -15.402], [-9.486, -0.262, -15.318], [-5.687, -7.928, -15.242], [-3.586, -2.141, -15.276], [-4.648, -4.953, -15.168], [-6.613, -1.089, -15.08], [-7.785, 5.219, -15.123], [-10.999, -3.312, -14.956], [-6.463, -3.288, -13.93], [-2.574, -4.2, -13.722], [-8.859, -2.348, -13.848], [-9.666, -5.273, -13.702], [-7.054, -5.669, -13.859], [-6.408, 3.227, -13.444], [-8.124, 0.677, -13.067], [-1.359, -1.924, -13.314], [-3.136, -0.128, -13.198], [-3.634, 2.506, -13.13], [-5.053, -9.803, -12.987], [-5.529, 0.596, -13.22], [-3.073, -6.605, -12.814], [-5.576, -7.246, -12.725], [-4.858, -4.531, -12.332], [-6.261, -1.593, -11.876], [-10.634, -3.398, -12.129], [-7.621, 5.228, -12.191], [-3.678, -2.283, -11.701], [-8.03, -4.022, -11.758], [-8.472, -6.75, -11.841], [-8.853, -1.336, -11.506], [-7.892, 2.781, -11.392], [-2.008, -4.217, -10.987], [-5.507, 1.846, -10.925], [-2.66, 1.505, -10.72], [-1.691, -1.162, -10.391], [-4.344, -0.36, -10.08], [-5.958, -3.839, -10.089], [-3.938, -5.568, -10.085], [-9.833, -3.98, -9.778], [-7.861, 0.368, -9.881], [-7.769, -5.476, -9.694], [-7.678, 5.817, -9.67], [-5.972, 3.891, -9.283], [-2.058, -3.26, -8.408], [-5.962, 1.556, -8.457], [-6.063, -8.714, -8.291], [-4.154, -7.053, -8.107], [-5.939, -2.76, -7.93], [-3.842, -1.485, -7.96], [-10.034, -2.589, -7.866], [-7.938, -1.324, -8.03], [-7.93, -7.123, -7.932], [-8.112, 4.03, -7.909], [-6.02, -4.257, -6.02], [-6.02, 1.419, -6.02], [-2.007, -4.257, -6.02], [-2.007, 1.419, -6.02], [-10.033, -4.257, -6.02], [-4.013, 0.0, -6.02], [-8.027, -5.676, -6.02], [0.0, 0.0, -6.02], [-4.013, -5.676, -6.02], [-8.027, 0.0, -6.02], [-4.013, -1.419, -4.013], [-8.027, -7.095, -4.013], [-8.027, 4.257, -4.013], [-4.013, -7.095, -4.013], [-8.027, -1.419, -4.013], [-6.02, -8.514, -4.013], [-6.02, -2.838, -4.013], [-10.033, -2.838, -4.013], [-2.007, -2.838, -4.013], [-6.02, 2.838, -4.013], [-2.007, 1.419, -2.007], [-6.02, -4.257, -2.007], [-10.033, -4.257, -2.007], [-2.007, -4.257, -2.007], [-6.02, 1.419, -2.007], [-4.013, -5.676, -2.007], [-4.013, 0.0, -2.007], [-8.027, 0.0, -2.007], [0.0, 0.0, -2.007], [-8.027, -5.676, -2.007], [-4.013, -7.095, 0.0], [-4.013, -1.419, 0.0], [-8.027, -1.419, 0.0], [-8.027, 4.257, 0.0], [-8.027, -7.095, 0.0], [-2.007, -2.838, 0.0], [-6.02, -8.514, 0.0], [-6.02, 2.838, 0.0], [-10.033, -2.838, 0.0], [-6.02, -2.838, 0.0], [-2.007, -4.257, 2.007], [-2.007, 1.419, 2.007], [-6.02, 1.419, 2.007], [-10.033, -4.257, 2.007], [-6.02, -4.257, 2.007], [0.0, 0.0, 2.007], [-4.013, -5.676, 2.007], [-8.027, -5.676, 2.007], [-8.027, 0.0, 2.007], [-4.013, 0.0, 2.007], [-8.027, 4.257, 4.013], [-4.013, -7.095, 4.013], [-8.027, -7.095, 4.013], [-8.027, -1.419, 4.013], [-4.013, -1.419, 4.013], [-10.033, -2.838, 4.013], [-2.007, -2.838, 4.013], [-6.02, -2.838, 4.013], [-6.02, 2.838, 4.013], [-6.02, -8.514, 4.013], [-10.033, -4.257, 6.02], [-2.007, -4.257, 6.02], [-6.02, -4.257, 6.02], [-6.02, 1.419, 6.02], [-2.007, 1.419, 6.02], [-8.027, 0.0, 6.02], [0.0, 0.0, 6.02], [-4.013, 0.0, 6.02], [-8.027, -5.676, 6.02], [-4.013, -5.676, 6.02], [-4.036, -7.209, 7.914], [-8.026, -7.096, 8.01], [-8.051, 4.234, 7.987], [-6.05, -8.565, 8.022], [-6.05, -2.801, 8.001], [-2.07, -2.823, 8.036], [-6.024, 2.844, 8.025], [-4.047, -1.371, 8.083], [-10.016, -2.888, 8.104], [-8.056, -1.384, 8.126], [-4.098, -5.798, 9.85], [-2.11, -4.383, 9.933], [-12.085, -5.58, 9.921], [-6.03, -4.278, 9.937], [-7.98, -5.781, 10.08], [-6.063, 1.472, 10.06], [-6.078, -9.69, 10.254], [-4.021, 0.076, 10.119], [-9.966, -4.253, 10.264], [-8.071, -0.016, 10.265], [-7.082, -7.601, 11.684], [-8.165, 4.097, 11.703], [-4.391, -7.413, 11.693], [-6.228, -2.971, 12.043], [-5.974, 3.035, 12.027], [-2.632, -3.57, 12.146], [-4.788, -0.912, 12.285], [-4.024, -9.999, 12.394], [-9.36, -3.98, 12.798], [-8.542, -0.304, 12.859], [-4.86, -4.951, 13.133], [-2.221, -0.795, 13.018], [-2.6, 1.686, 13.226], [-6.371, 0.941, 13.368], [-8.709, 2.477, 13.793], [-8.393, -6.653, 13.894], [-2.681, -5.793, 14.177], [-5.726, -7.19, 14.02], [-7.125, -4.186, 14.126], [-3.975, -2.687, 14.145], [-7.928, 5.003, 14.268], [-3.184, -8.415, 14.25], [-4.344, 0.082, 14.806], [-6.273, -1.838, 15.068], [-6.246, 3.078, 15.008], [-8.862, -2.148, 15.05], [-9.946, -5.004, 15.165], [-5.119, -9.918, 15.356], [-7.813, 0.455, 15.446], [-3.774, 2.541, 15.474], [-1.954, -1.319, 15.727], [-2.34, -3.898, 15.81], [-7.035, -5.897, 16.062], [-4.172, -7.04, 16.144], [-4.854, -4.592, 16.1], [-8.384, 2.665, 16.956], [-7.7, 5.387, 17.028], [-10.751, -3.24, 17.069], [-9.976, -0.453, 17.098], [-4.138, -2.004, 17.058], [-6.22, -8.012, 17.22], [-8.033, -3.958, 17.166], [-3.091, 0.651, 17.236], [-9.02, -6.956, 17.3], [-5.902, 1.563, 17.284], [-6.994, -1.256, 17.383], [-4.01, -6.89, 18.769], [-8.998, -2.179, 18.808], [-5.922, -3.231, 18.698], [-4.92, -9.822, 18.651], [-9.95, -5.03, 18.794], [-6.945, -5.941, 18.835], [-1.927, -1.258, 18.701], [-6.93, 3.488, 18.892], [-4.019, 2.519, 18.903], [-2.987, -4.063, 18.565], [-7.986, 0.69, 18.756], [-4.976, -0.32, 18.847], [-5.954, -7.902, 20.474], [-11.029, -3.128, 20.485], [-7.955, -4.068, 20.536], [-2.919, 0.612, 20.496], [-8.01, 5.389, 20.521], [-8.963, -6.9, 20.588], [-3.933, -2.247, 20.442], [-9.036, 2.529, 20.498], [-5.993, 1.558, 20.61], [-4.917, -5.009, 20.531], [-10.026, -0.24, 20.447], [-6.976, -1.275, 20.503], [-3.895, 2.543, 22.184], [-4.974, -9.714, 22.204], [-10.028, -4.983, 22.163], [-4.919, -0.358, 22.145], [-1.983, -1.287, 22.17], [-7.011, 3.491, 22.177], [-5.917, -3.174, 22.16], [-3.0, -4.121, 22.273], [-8.07, 0.613, 22.172], [-6.879, -5.987, 22.153], [-3.975, -6.91, 22.117], [-9.065, -2.168, 22.132], [-5.937, -7.803, 23.918], [-11.009, -3.105, 23.835], [-7.983, -4.095, 23.771], [-2.946, 0.634, 23.801], [-7.974, 5.393, 23.777], [-8.962, -6.887, 23.81], [-4.006, -2.233, 23.858], [-9.009, 2.505, 23.801], [-5.951, 1.578, 23.768], [-4.999, -5.058, 23.964], [-10.052, -0.347, 23.884], [-6.984, -1.292, 23.762], [-3.931, 2.538, 25.505], [-4.949, -9.785, 25.56], [-10.014, -4.991, 25.576], [-4.959, -0.327, 25.503], [-1.958, -1.288, 25.524], [-7.01, 3.495, 25.472], [-6.062, -3.109, 25.656], [-2.995, -4.079, 25.619], [-7.949, 0.579, 25.456], [-7.065, -5.893, 25.703], [-3.954, -6.945, 25.787], [-8.962, -2.254, 25.558]]}}, {"contact_face": "(001)", "contact_strains_percent": [5.7, -0.4], "area_angstrom2": 91.1, "formula": "Ge108Pd28Ti56", "electron_barrier_eV": 0.47, "hole_barrier_eV": 0.18, "interface_energy_J_per_m2": 0.08, "rough_electron_barriers_at_the_semiconductors_upper_and_lower_faces_from_the_field_in_its_middle_eV": [0.56, 0.38], "k_mesh": [4, 2, 1], "largest_force_eV_per_angstrom": 0.027, "relaxation_settled": true, "thickest_mixed_layer_angstrom": 3.9, "contact_atoms": 84, "contact_atoms_over_3.6_angstrom_from_the_semiconductors": 34, "structure_from_the_learned_potential": {"lattice_angstrom": [[4.013, 5.676, 0.0], [-12.04, 5.676, 0.0], [-2.13, 2.064, 41.092]], "species": ["Ti", "Ti", "Ti", "Ti", "Ti", "Ti", "Ti", "Ti", "Ti", "Pd", "Pd", "Pd", "Pd", "Ge", "Pd", "Pd", "Pd", "Pd", "Ti", "Ge", "Ti", "Ti", "Pd", "Ge", "Ti", "Ti", "Ti", "Ge", "Ti", "Ge", "Ti", "Ge", "Ti", "Ge", "Ge", "Ti", "Ti", "Ge", "Ge", "Ge", "Ge", "Ge", "Ge", "Ge", "Ge", "Ge", "Ge", "Ge", "Ge", "Ge", "Ge", "Ge", "Ge", "Ge", "Ge", "Ge", "Ge", "Ge", "Ge", "Ge", "Ge", "Ge", "Ge", "Ge", "Ge", "Ge", "Ge", "Ge", "Ge", "Ge", "Ge", "Ge", "Ge", "Ge", "Ge", "Ge", "Ge", "Ge", "Ge", "Ge", "Ge", "Ge", "Ge", "Ge", "Ge", "Ge", "Ge", "Ge", "Ge", "Ge", "Ge", "Ge", "Ge", "Ge", "Ge", "Ge", "Ge", "Ge", "Ge", "Ge", "Ge", "Ge", "Ge", "Ge", "Ge", "Ge", "Ge", "Ge", "Ge", "Ge", "Ge", "Ge", "Ge", "Ge", "Ge", "Ge", "Ge", "Ge", "Ge", "Ge", "Ge", "Ge", "Ge", "Ge", "Ge", "Ge", "Ge", "Ge", "Ti", "Ti", "Ge", "Ge", "Ti", "Ge", "Ge", "Pd", "Ti", "Ge", "Ti", "Ti", "Ti", "Ti", "Ge", "Ge", "Ti", "Ge", "Ge", "Pd", "Pd", "Pd", "Pd", "Pd", "Pd", "Pd", "Pd", "Pd", "Ti", "Ti", "Ti", "Ti", "Ti", "Ti", "Ti", "Ti", "Ti", "Ti", "Ti", "Ti", "Ti", "Ti", "Ti", "Ti", "Ti", "Ti", "Pd", "Pd", "Pd", "Pd", "Pd", "Pd", "Pd", "Pd", "Pd", "Ti", "Ti", "Ti", "Ti", "Ti", "Ti", "Ti", "Ti", "Ti"], "cartesian_positions_angstrom": [[-5.388, 6.842, -17.257], [0.92, 5.554, -17.04], [-5.764, 3.703, -17.147], [-8.444, 7.54, -17.085], [-8.802, 4.348, -17.088], [-2.757, 3.097, -17.012], [-7.98, 10.611, -16.903], [-2.052, 6.188, -16.95], [0.596, 2.432, -16.855], [-4.182, 5.139, -15.772], [-6.518, 8.544, -15.737], [-3.653, 7.989, -15.718], [-0.772, 4.215, -15.571], [-1.506, 1.265, -15.515], [-7.064, 5.716, -15.523], [-9.85, 6.286, -15.405], [2.173, 3.956, -15.108], [-0.019, 7.081, -14.971], [-5.905, 3.512, -14.203], [-7.517, 10.571, -14.114], [-4.932, 9.659, -14.041], [-2.956, 3.816, -13.962], [0.211, 1.94, -13.825], [-2.173, 6.515, -13.752], [-7.947, 7.868, -13.683], [-4.912, 6.581, -13.636], [-0.06, 4.68, -13.052], [-7.278, 5.51, -12.885], [2.586, 5.529, -12.485], [1.982, 2.937, -12.297], [-0.156, 7.473, -12.174], [-1.561, 2.59, -12.17], [-9.934, 5.812, -12.192], [-4.789, 4.308, -12.04], [-5.939, 8.542, -11.998], [-3.204, 8.548, -11.935], [-2.321, 5.106, -11.598], [0.118, 5.384, -10.428], [-8.031, 11.176, -10.24], [-8.005, 5.594, -10.175], [-2.03, 1.405, -10.056], [-10.116, 7.175, -10.047], [-1.877, 7.238, -10.059], [-4.146, 5.806, -9.966], [-6.132, 7.229, -9.96], [0.022, 4.292, -8.135], [-8.034, 9.977, -8.077], [-8.026, 4.286, -8.063], [-4.018, 4.272, -8.023], [-2.0, 2.851, -8.04], [2.018, 2.853, -8.017], [-6.014, 2.844, -7.996], [-6.038, 8.582, -7.957], [-6.02, 7.095, -6.02], [-2.007, 7.095, -6.02], [-10.033, 7.095, -6.02], [-2.007, 1.419, -6.02], [-8.027, 5.676, -6.02], [-4.013, 5.676, -6.02], [0.0, 0.0, -6.02], [0.0, 5.676, -6.02], [-8.027, 4.257, -4.013], [-4.013, 4.257, -4.013], [-8.027, 9.932, -4.013], [0.0, 4.257, -4.013], [-6.02, 8.514, -4.013], [-6.02, 2.838, -4.013], [2.007, 2.838, -4.013], [-2.007, 2.838, -4.013], [-6.02, 7.095, -2.007], [-2.007, 7.095, -2.007], [-10.033, 7.095, -2.007], [-2.007, 1.419, -2.007], [-8.027, 5.676, -2.007], [-4.013, 5.676, -2.007], [0.0, 0.0, -2.007], [0.0, 5.676, -2.007], [-8.027, 4.257, 0.0], [-4.013, 4.257, 0.0], [-8.027, 9.932, 0.0], [0.0, 4.257, 0.0], [-6.02, 8.514, 0.0], [-6.02, 2.838, 0.0], [2.007, 2.838, 0.0], [-2.007, 2.838, 0.0], [-6.02, 7.095, 2.007], [-2.007, 7.095, 2.007], [-10.033, 7.095, 2.007], [-2.007, 1.419, 2.007], [-8.027, 5.676, 2.007], [-4.013, 5.676, 2.007], [0.0, 0.0, 2.007], [0.0, 5.676, 2.007], [-8.027, 4.257, 4.013], [-4.013, 4.257, 4.013], [-8.027, 9.932, 4.013], [0.0, 4.257, 4.013], [-6.02, 8.514, 4.013], [-6.02, 2.838, 4.013], [2.007, 2.838, 4.013], [-2.007, 2.838, 4.013], [-6.02, 7.095, 6.02], [-2.007, 7.095, 6.02], [-10.033, 7.095, 6.02], [-2.007, 1.419, 6.02], [-8.027, 5.676, 6.02], [-4.013, 5.676, 6.02], [0.0, 0.0, 6.02], [0.0, 5.676, 6.02], [-0.016, 4.235, 7.962], [-8.01, 4.214, 7.997], [-5.968, 2.866, 7.988], [-3.959, 4.284, 8.044], [-6.005, 8.477, 8.055], [-2.001, 2.801, 8.046], [-8.012, 9.962, 8.098], [-10.052, 8.53, 8.133], [0.0, 5.667, 9.914], [-2.013, 7.052, 9.924], [-5.962, 6.953, 10.019], [-8.13, 5.615, 10.034], [-3.922, 5.498, 10.219], [-2.113, 1.532, 10.174], [0.028, 0.043, 10.175], [1.621, 2.113, 10.55], [-0.222, 4.061, 11.734], [-5.494, 2.86, 11.82], [-5.646, 8.628, 11.835], [-2.938, 3.642, 11.937], [-10.024, 5.548, 12.004], [-7.364, 4.455, 12.126], [-7.934, 7.318, 12.274], [-0.647, 1.662, 12.383], [3.372, 4.761, 12.596], [-3.326, 5.989, 13.083], [1.058, 5.661, 13.148], [1.891, 2.652, 13.114], [-5.788, 6.532, 13.756], [-3.909, 8.405, 13.942], [-7.1, 8.906, 14.083], [-4.904, 4.014, 14.107], [-1.395, 4.498, 14.144], [-2.546, 2.203, 14.125], [-1.199, 7.12, 14.234], [-8.252, 5.772, 14.335], [-10.933, 6.072, 14.428], [1.256, 4.1, 15.088], [-0.334, 2.199, 15.454], [-3.043, 6.127, 15.891], [-9.208, 7.819, 15.926], [3.466, 4.976, 16.063], [-5.587, 9.931, 16.075], [-6.747, 4.055, 16.066], [-6.179, 7.039, 16.126], [0.1, 5.991, 16.156], [-3.307, 3.225, 16.231], [-1.937, 1.317, 17.492], [-10.929, 6.372, 17.504], [-1.316, 7.739, 17.449], [-1.54, 4.463, 17.505], [-4.778, 5.098, 17.49], [-4.284, 8.206, 17.521], [-7.943, 5.81, 17.551], [-7.455, 8.869, 17.563], [1.447, 3.872, 17.656], [3.282, 5.143, 19.227], [-9.254, 7.681, 19.242], [-5.612, 10.102, 19.226], [0.122, 5.84, 19.182], [-0.271, 2.539, 19.309], [-2.928, 6.336, 19.188], [-3.41, 3.232, 19.18], [-6.083, 6.988, 19.227], [-6.557, 3.892, 19.229], [-2.172, 1.423, 20.822], [1.392, 4.012, 20.794], [-10.918, 6.247, 20.784], [-1.177, 7.704, 20.808], [-1.629, 4.443, 20.81], [-4.2, 8.137, 20.777], [-4.672, 5.078, 20.8], [-7.439, 8.924, 20.774], [-7.939, 5.839, 20.771], [3.232, 5.204, 22.312], [-9.299, 7.692, 22.27], [-5.576, 10.095, 22.325], [0.113, 5.797, 22.377], [-0.316, 2.61, 22.413], [-2.939, 6.323, 22.403], [-3.399, 3.257, 22.52], [-6.058, 7.006, 22.305], [-6.54, 3.87, 22.309]]}, "structure_relaxed_in_r2scan": {"lattice_angstrom": [[4.013, 5.676, 0.0], [-12.04, 5.676, 0.0], [-2.117, 2.13, 41.03]], "species": ["Ti", "Ti", "Ti", "Ti", "Ti", "Ti", "Ti", "Ti", "Ti", "Pd", "Pd", "Pd", "Pd", "Ge", "Pd", "Pd", "Pd", "Pd", "Ti", "Ge", "Ti", "Ti", "Pd", "Ge", "Ti", "Ti", "Ti", "Ge", "Ti", "Ge", "Ti", "Ge", "Ti", "Ge", "Ge", "Ti", "Ti", "Ge", "Ge", "Ge", "Ge", "Ge", "Ge", "Ge", "Ge", "Ge", "Ge", "Ge", "Ge", "Ge", "Ge", "Ge", "Ge", "Ge", "Ge", "Ge", "Ge", "Ge", "Ge", "Ge", "Ge", "Ge", "Ge", "Ge", "Ge", "Ge", "Ge", "Ge", "Ge", "Ge", "Ge", "Ge", "Ge", "Ge", "Ge", "Ge", "Ge", "Ge", "Ge", "Ge", "Ge", "Ge", "Ge", "Ge", "Ge", "Ge", "Ge", "Ge", "Ge", "Ge", "Ge", "Ge", "Ge", "Ge", "Ge", "Ge", "Ge", "Ge", "Ge", "Ge", "Ge", "Ge", "Ge", "Ge", "Ge", "Ge", "Ge", "Ge", "Ge", "Ge", "Ge", "Ge", "Ge", "Ge", "Ge", "Ge", "Ge", "Ge", "Ge", "Ge", "Ge", "Ge", "Ge", "Ge", "Ge", "Ge", "Ge", "Ge", "Ti", "Ti", "Ge", "Ge", "Ti", "Ge", "Ge", "Pd", "Ti", "Ge", "Ti", "Ti", "Ti", "Ti", "Ge", "Ge", "Ti", "Ge", "Ge", "Pd", "Pd", "Pd", "Pd", "Pd", "Pd", "Pd", "Pd", "Pd", "Ti", "Ti", "Ti", "Ti", "Ti", "Ti", "Ti", "Ti", "Ti", "Ti", "Ti", "Ti", "Ti", "Ti", "Ti", "Ti", "Ti", "Ti", "Pd", "Pd", "Pd", "Pd", "Pd", "Pd", "Pd", "Pd", "Pd", "Ti", "Ti", "Ti", "Ti", "Ti", "Ti", "Ti", "Ti", "Ti"], "cartesian_positions_angstrom": [[-5.343, 6.749, -17.22], [0.922, 5.502, -16.969], [-5.738, 3.618, -17.102], [-8.46, 7.485, -16.987], [-8.8, 4.271, -17.038], [-2.768, 3.016, -16.943], [-7.957, 10.542, -16.822], [-2.054, 6.129, -16.901], [0.582, 2.378, -16.803], [-4.175, 5.089, -15.691], [-6.464, 8.41, -15.686], [-3.655, 7.901, -15.618], [-0.765, 4.171, -15.517], [-1.499, 1.221, -15.402], [-7.1, 5.627, -15.521], [-9.877, 6.191, -15.335], [2.107, 3.992, -15.056], [-0.043, 6.973, -14.922], [-5.861, 3.43, -14.202], [-7.588, 10.532, -14.024], [-4.975, 9.611, -14.013], [-2.946, 3.778, -13.916], [0.268, 1.925, -13.76], [-2.207, 6.465, -13.681], [-7.992, 7.875, -13.637], [-4.935, 6.566, -13.555], [-0.107, 4.587, -12.995], [-7.28, 5.49, -12.924], [2.503, 5.462, -12.363], [2.021, 2.886, -12.159], [-0.205, 7.484, -12.168], [-1.604, 2.517, -12.134], [-9.854, 5.756, -12.173], [-4.826, 4.311, -12.022], [-5.988, 8.582, -11.937], [-3.226, 8.542, -11.929], [-2.322, 5.042, -11.496], [0.16, 5.356, -10.447], [-7.975, 11.143, -10.219], [-8.036, 5.545, -10.14], [-2.0, 1.365, -9.998], [-10.102, 7.125, -9.987], [-1.89, 7.246, -10.069], [-4.179, 5.84, -9.975], [-6.188, 7.207, -9.925], [0.016, 4.298, -8.134], [-8.03, 9.972, -8.054], [-8.027, 4.272, -8.029], [-4.022, 4.276, -8.034], [-2.0, 2.857, -8.024], [2.014, 2.86, -8.001], [-6.014, 2.837, -7.998], [-6.037, 8.575, -7.942], [-6.02, 7.095, -6.02], [-2.007, 7.095, -6.02], [-10.033, 7.095, -6.02], [-2.007, 1.419, -6.02], [-8.027, 5.676, -6.02], [-4.013, 5.676, -6.02], [0.0, 0.0, -6.02], [0.0, 5.676, -6.02], [-8.027, 4.257, -4.013], [-4.013, 4.257, -4.013], [-8.027, 9.932, -4.013], [0.0, 4.257, -4.013], [-6.02, 8.514, -4.013], [-6.02, 2.838, -4.013], [2.007, 2.838, -4.013], [-2.007, 2.838, -4.013], [-6.02, 7.095, -2.007], [-2.007, 7.095, -2.007], [-10.033, 7.095, -2.007], [-2.007, 1.419, -2.007], [-8.027, 5.676, -2.007], [-4.013, 5.676, -2.007], [0.0, 0.0, -2.007], [0.0, 5.676, -2.007], [-8.027, 4.257, 0.0], [-4.013, 4.257, 0.0], [-8.027, 9.932, 0.0], [0.0, 4.257, 0.0], [-6.02, 8.514, 0.0], [-6.02, 2.838, 0.0], [2.007, 2.838, 0.0], [-2.007, 2.838, 0.0], [-6.02, 7.095, 2.007], [-2.007, 7.095, 2.007], [-10.033, 7.095, 2.007], [-2.007, 1.419, 2.007], [-8.027, 5.676, 2.007], [-4.013, 5.676, 2.007], [0.0, 0.0, 2.007], [0.0, 5.676, 2.007], [-8.027, 4.257, 4.013], [-4.013, 4.257, 4.013], [-8.027, 9.932, 4.013], [0.0, 4.257, 4.013], [-6.02, 8.514, 4.013], [-6.02, 2.838, 4.013], [2.007, 2.838, 4.013], [-2.007, 2.838, 4.013], [-6.02, 7.095, 6.02], [-2.007, 7.095, 6.02], [-10.033, 7.095, 6.02], [-2.007, 1.419, 6.02], [-8.027, 5.676, 6.02], [-4.013, 5.676, 6.02], [0.0, 0.0, 6.02], [0.0, 5.676, 6.02], [-0.021, 4.216, 7.932], [-8.019, 4.228, 8.006], [-5.975, 2.866, 7.985], [-3.965, 4.278, 8.011], [-6.009, 8.474, 8.059], [-2.01, 2.795, 8.021], [-8.023, 9.959, 8.103], [-10.058, 8.518, 8.149], [-0.005, 5.661, 9.853], [-2.014, 7.03, 9.898], [-5.863, 6.934, 10.001], [-7.954, 5.546, 10.106], [-3.884, 5.459, 10.182], [-2.167, 1.558, 10.155], [0.005, 0.086, 10.161], [1.546, 2.144, 10.575], [-0.168, 4.092, 11.7], [-5.365, 2.869, 11.701], [-5.721, 8.608, 11.822], [-2.91, 3.653, 11.963], [-9.977, 5.531, 11.96], [-7.37, 4.285, 12.172], [-8.034, 7.294, 12.235], [-0.646, 1.679, 12.29], [3.402, 4.8, 12.635], [-3.378, 5.959, 13.094], [1.099, 5.68, 13.17], [1.871, 2.698, 13.187], [-5.834, 6.49, 13.79], [-3.971, 8.348, 14.029], [-7.205, 8.827, 14.074], [-4.932, 4.011, 14.121], [-1.358, 4.477, 14.094], [-2.52, 2.212, 14.125], [-1.271, 7.107, 14.135], [-8.263, 5.727, 14.285], [-10.923, 6.04, 14.403], [1.135, 4.095, 15.134], [-0.346, 2.156, 15.568], [-3.036, 6.124, 15.915], [-9.233, 7.856, 15.929], [3.433, 4.951, 16.004], [-5.561, 9.857, 16.001], [-6.699, 4.065, 16.089], [-6.125, 7.013, 16.152], [0.144, 6.12, 16.055], [-3.302, 3.241, 16.209], [-1.94, 1.314, 17.501], [-10.926, 6.359, 17.46], [-1.309, 7.74, 17.452], [-1.512, 4.493, 17.478], [-4.75, 5.118, 17.508], [-4.255, 8.225, 17.51], [-7.942, 5.796, 17.514], [-7.451, 8.874, 17.537], [1.482, 3.86, 17.656], [3.314, 5.129, 19.214], [-9.226, 7.633, 19.219], [-5.64, 10.145, 19.191], [0.144, 5.83, 19.19], [-0.265, 2.57, 19.263], [-2.924, 6.364, 19.188], [-3.385, 3.24, 19.169], [-6.086, 7.008, 19.2], [-6.54, 3.89, 19.213], [-2.106, 1.388, 20.797], [1.444, 3.945, 20.792], [-10.986, 6.339, 20.794], [-1.141, 7.676, 20.784], [-1.608, 4.485, 20.8], [-4.229, 8.193, 20.767], [-4.678, 5.08, 20.784], [-7.433, 8.906, 20.754], [-7.892, 5.778, 20.766], [3.232, 5.198, 22.353], [-9.262, 7.677, 22.304], [-5.569, 10.115, 22.323], [0.151, 5.791, 22.403], [-0.312, 2.632, 22.429], [-2.945, 6.341, 22.393], [-3.37, 3.248, 22.515], [-6.023, 6.996, 22.312], [-6.511, 3.839, 22.309]]}}, {"contact_face": "(101)", "contact_strains_percent": [0.8, -6.7], "area_angstrom2": 91.1, "formula": "Ge111Pd27Ti50", "electron_barrier_eV": 0.54, "hole_barrier_eV": 0.12, "interface_energy_J_per_m2": 0.07, "rough_electron_barriers_at_the_semiconductors_upper_and_lower_faces_from_the_field_in_its_middle_eV": [0.6, 0.47], "depth_of_the_deepest_atom_whose_bonding_differs_from_the_bulks_angstrom": 4.0, "k_mesh": [4, 2, 1], "largest_force_eV_per_angstrom": 0.054, "relaxation_settled": true, "thickest_mixed_layer_angstrom": 5.6, "contact_atoms": 77, "contact_atoms_over_3.6_angstrom_from_the_semiconductors": 21, "structure_from_the_learned_potential": {"lattice_angstrom": [[4.013, 5.676, 0.0], [-12.04, 5.676, 0.0], [2.202, 1.745, 39.751]], "species": ["Pd", "Pd", "Pd", "Pd", "Pd", "Pd", "Ti", "Ti", "Ti", "Ti", "Ti", "Ti", "Ge", "Ti", "Ge", "Ti", "Pd", "Ge", "Ge", "Ge", "Ge", "Ti", "Ti", "Ge", "Ge", "Ti", "Ti", "Ge", "Ti", "Pd", "Pd", "Ge", "Pd", "Pd", "Ge", "Ge", "Ge", "Ge", "Ge", "Ge", "Ge", "Ge", "Ge", "Ge", "Ge", "Ge", "Ge", "Ge", "Ge", "Ge", "Ge", "Ge", "Ge", "Ge", "Ge", "Ge", "Ge", "Ge", "Ge", "Ge", "Ge", "Ge", "Ge", "Ge", "Ge", "Ge", "Ge", "Ge", "Ge", "Ge", "Ge", "Ge", "Ge", "Ge", "Ge", "Ge", "Ge", "Ge", "Ge", "Ge", "Ge", "Ge", "Ge", "Ge", "Ge", "Ge", "Ge", "Ge", "Ge", "Ge", "Ge", "Ge", "Ge", "Ge", "Ge", "Ge", "Ge", "Ge", "Ge", "Ge", "Ge", "Ge", "Ge", "Ge", "Ge", "Ge", "Ge", "Ge", "Ge", "Ge", "Ge", "Ge", "Ge", "Ge", "Ge", "Ge", "Ge", "Ge", "Ge", "Ge", "Pd", "Ge", "Ge", "Ge", "Ti", "Ge", "Ge", "Ti", "Ge", "Ge", "Ge", "Ti", "Ti", "Ti", "Pd", "Ti", "Ti", "Pd", "Ge", "Pd", "Ge", "Ge", "Ge", "Ge", "Ti", "Ti", "Ge", "Ti", "Pd", "Ti", "Pd", "Ti", "Pd", "Ge", "Ti", "Pd", "Pd", "Pd", "Ti", "Ti", "Ti", "Ti", "Ti", "Ti", "Ti", "Ti", "Ti", "Ti", "Ti", "Ti", "Pd", "Pd", "Pd", "Pd", "Pd", "Pd", "Ti", "Ti", "Ti", "Ti", "Ti", "Ti", "Ti", "Ti", "Ti", "Ti", "Ti", "Ti"], "cartesian_positions_angstrom": [[-2.547, 8.325, -18.302], [-1.962, 5.524, -18.291], [-1.258, 2.703, -18.208], [3.506, 5.662, -18.03], [-7.428, 5.282, -18.094], [-7.749, 8.094, -17.838], [-9.663, 6.364, -16.872], [1.393, 6.454, -16.853], [-3.328, 3.634, -16.755], [-4.925, 9.143, -16.795], [2.108, 3.601, -16.616], [-3.465, 6.722, -16.456], [-0.428, 4.46, -16.478], [-5.882, 6.419, -16.4], [-7.279, 10.05, -16.295], [-1.032, 6.938, -16.164], [-6.142, 3.574, -15.767], [-1.356, 2.46, -15.336], [-7.884, 5.364, -15.307], [-4.413, 4.965, -14.773], [-10.615, 7.437, -14.735], [-7.843, 8.051, -14.727], [3.391, 5.741, -14.601], [-4.953, 7.988, -14.437], [0.725, 5.532, -14.371], [-1.904, 4.744, -14.058], [-3.825, 2.429, -14.015], [-2.496, 7.348, -13.973], [-9.899, 4.871, -13.866], [-6.298, 6.023, -13.472], [2.083, 3.705, -13.386], [-1.755, 2.227, -12.461], [-8.617, 7.123, -12.366], [0.659, 1.487, -12.335], [-4.102, 4.693, -12.272], [-7.996, 10.253, -12.252], [-6.279, 8.34, -12.176], [-0.058, 4.129, -12.169], [-7.99, 4.519, -12.064], [-5.976, 3.022, -11.987], [-10.05, 7.137, -10.128], [-2.038, 1.36, -10.104], [-0.013, 5.588, -10.125], [-1.94, 7.131, -10.052], [-3.991, 5.782, -10.046], [-8.033, 11.326, -10.018], [-6.025, 7.155, -9.982], [-8.036, 5.716, -9.936], [-2.015, 2.807, -8.08], [1.985, 2.826, -8.072], [-3.994, 4.278, -8.064], [-0.017, 4.253, -8.053], [-5.991, 2.837, -8.025], [-8.046, 9.913, -8.007], [-6.012, 8.556, -7.987], [-8.002, 4.248, -7.986], [-6.02, 7.095, -6.02], [-2.007, 7.095, -6.02], [-10.033, 7.095, -6.02], [-2.007, 1.419, -6.02], [-8.027, 5.676, -6.02], [-4.013, 5.676, -6.02], [0.0, 0.0, -6.02], [0.0, 5.676, -6.02], [-8.027, 4.257, -4.013], [-4.013, 4.257, -4.013], [-8.027, 9.932, -4.013], [0.0, 4.257, -4.013], [-6.02, 8.514, -4.013], [-6.02, 2.838, -4.013], [2.007, 2.838, -4.013], [-2.007, 2.838, -4.013], [-6.02, 7.095, -2.007], [-2.007, 7.095, -2.007], [-10.033, 7.095, -2.007], [-2.007, 1.419, -2.007], [-8.027, 5.676, -2.007], [-4.013, 5.676, -2.007], [0.0, 0.0, -2.007], [0.0, 5.676, -2.007], [-8.027, 4.257, 0.0], [-4.013, 4.257, 0.0], [-8.027, 9.932, 0.0], [0.0, 4.257, 0.0], [-6.02, 8.514, 0.0], [-6.02, 2.838, 0.0], [2.007, 2.838, 0.0], [-2.007, 2.838, 0.0], [-6.02, 7.095, 2.007], [-2.007, 7.095, 2.007], [-10.033, 7.095, 2.007], [-2.007, 1.419, 2.007], [-8.027, 5.676, 2.007], [-4.013, 5.676, 2.007], [0.0, 0.0, 2.007], [0.0, 5.676, 2.007], [-8.027, 4.257, 4.013], [-4.013, 4.257, 4.013], [-8.027, 9.932, 4.013], [0.0, 4.257, 4.013], [-6.02, 8.514, 4.013], [-6.02, 2.838, 4.013], [2.007, 2.838, 4.013], [-2.007, 2.838, 4.013], [-6.02, 7.095, 6.02], [-2.007, 7.095, 6.02], [-10.033, 7.095, 6.02], [-2.007, 1.419, 6.02], [-8.027, 5.676, 6.02], [-4.013, 5.676, 6.02], [0.0, 0.0, 6.02], [0.0, 5.676, 6.02], [-2.012, 2.968, 7.874], [-0.018, 4.373, 8.068], [-7.98, 9.994, 7.988], [-7.883, 4.197, 8.025], [-10.078, 8.52, 8.059], [-5.897, 2.635, 8.141], [-4.037, 4.344, 8.157], [-5.902, 8.358, 8.288], [-0.787, 6.19, 9.595], [-2.489, 1.527, 9.791], [-7.4, 5.799, 9.912], [3.277, 5.471, 10.085], [-7.968, 8.505, 10.048], [-3.049, 6.955, 10.193], [1.549, 2.035, 10.412], [-2.675, 4.171, 10.562], [-0.153, 4.46, 11.221], [-4.973, 9.744, 11.17], [-5.218, 4.34, 11.06], [-5.355, 7.036, 11.507], [-0.755, 1.956, 11.864], [-0.096, 7.643, 11.851], [-11.003, 5.5, 11.885], [2.294, 4.127, 12.106], [-8.681, 6.763, 12.057], [-2.818, 8.471, 12.274], [-7.219, 8.794, 12.608], [-2.033, 5.867, 12.563], [-6.956, 5.172, 12.896], [-2.476, 3.365, 13.37], [1.415, 2.178, 13.49], [1.843, 6.231, 13.632], [-0.044, 4.264, 13.912], [-5.148, 9.782, 13.914], [-3.972, 6.948, 13.946], [-4.797, 4.388, 13.962], [-0.295, 7.114, 14.491], [-6.362, 7.097, 14.486], [2.477, 4.201, 15.056], [0.23, 0.421, 14.795], [-8.91, 7.165, 15.088], [-7.165, 9.306, 15.432], [-2.141, 5.261, 15.228], [-1.593, 2.286, 15.6], [-2.496, 8.135, 15.467], [-7.314, 4.984, 15.519], [-4.576, 5.889, 16.495], [-5.063, 8.562, 16.66], [1.167, 2.698, 16.572], [-9.928, 5.577, 16.773], [0.767, 5.723, 16.48], [-3.928, 3.146, 16.53], [-1.735, 6.741, 17.563], [-6.423, 3.908, 17.616], [-7.879, 9.509, 17.838], [-7.146, 6.765, 17.464], [-0.413, 0.854, 17.679], [-1.093, 3.875, 17.58], [-8.662, 4.651, 18.858], [-9.396, 7.494, 18.781], [-2.682, 1.834, 18.602], [1.829, 4.631, 18.673], [-3.294, 4.786, 18.667], [-3.961, 7.537, 18.826], [-5.699, 5.577, 19.551], [-6.345, 8.354, 19.753], [0.313, 2.672, 19.644], [-10.922, 5.535, 19.88], [-0.386, 5.547, 19.612], [-4.949, 2.735, 19.51], [-2.643, 6.487, 20.897], [-7.19, 3.53, 20.778], [-8.669, 9.334, 20.748], [-8.054, 6.373, 20.778], [-1.291, 0.756, 20.748], [-1.957, 3.628, 20.743]]}, "structure_relaxed_in_r2scan": {"lattice_angstrom": [[4.013, 5.676, 0.0], [-12.04, 5.676, 0.0], [2.262, 1.721, 39.672]], "species": ["Pd", "Pd", "Pd", "Pd", "Pd", "Pd", "Ti", "Ti", "Ti", "Ti", "Ti", "Ti", "Ge", "Ti", "Ge", "Ti", "Pd", "Ge", "Ge", "Ge", "Ge", "Ti", "Ti", "Ge", "Ge", "Ti", "Ti", "Ge", "Ti", "Pd", "Pd", "Ge", "Pd", "Pd", "Ge", "Ge", "Ge", "Ge", "Ge", "Ge", "Ge", "Ge", "Ge", "Ge", "Ge", "Ge", "Ge", "Ge", "Ge", "Ge", "Ge", "Ge", "Ge", "Ge", "Ge", "Ge", "Ge", "Ge", "Ge", "Ge", "Ge", "Ge", "Ge", "Ge", "Ge", "Ge", "Ge", "Ge", "Ge", "Ge", "Ge", "Ge", "Ge", "Ge", "Ge", "Ge", "Ge", "Ge", "Ge", "Ge", "Ge", "Ge", "Ge", "Ge", "Ge", "Ge", "Ge", "Ge", "Ge", "Ge", "Ge", "Ge", "Ge", "Ge", "Ge", "Ge", "Ge", "Ge", "Ge", "Ge", "Ge", "Ge", "Ge", "Ge", "Ge", "Ge", "Ge", "Ge", "Ge", "Ge", "Ge", "Ge", "Ge", "Ge", "Ge", "Ge", "Ge", "Ge", "Ge", "Ge", "Pd", "Ge", "Ge", "Ge", "Ti", "Ge", "Ge", "Ti", "Ge", "Ge", "Ge", "Ti", "Ti", "Ti", "Pd", "Ti", "Ti", "Pd", "Ge", "Pd", "Ge", "Ge", "Ge", "Ge", "Ti", "Ti", "Ge", "Ti", "Pd", "Ti", "Pd", "Ti", "Pd", "Ge", "Ti", "Pd", "Pd", "Pd", "Ti", "Ti", "Ti", "Ti", "Ti", "Ti", "Ti", "Ti", "Ti", "Ti", "Ti", "Ti", "Pd", "Pd", "Pd", "Pd", "Pd", "Pd", "Ti", "Ti", "Ti", "Ti", "Ti", "Ti", "Ti", "Ti", "Ti", "Ti", "Ti", "Ti"], "cartesian_positions_angstrom": [[-2.515, 8.379, -18.246], [-1.994, 5.512, -18.214], [-1.297, 2.685, -18.179], [3.449, 5.603, -18.046], [-7.488, 5.304, -18.059], [-7.758, 8.131, -17.843], [-9.719, 6.391, -16.922], [1.336, 6.454, -16.832], [-3.43, 3.636, -16.749], [-4.946, 9.143, -16.814], [2.094, 3.603, -16.652], [-3.496, 6.746, -16.397], [-0.468, 4.431, -16.418], [-5.911, 6.426, -16.397], [-7.297, 10.074, -16.235], [-1.059, 6.938, -16.17], [-6.159, 3.582, -15.691], [-1.466, 2.476, -15.317], [-7.954, 5.386, -15.344], [-4.426, 4.978, -14.734], [-10.615, 7.457, -14.78], [-7.872, 8.022, -14.727], [3.367, 5.789, -14.566], [-4.99, 8.037, -14.445], [0.709, 5.547, -14.301], [-1.909, 4.736, -13.974], [-3.869, 2.415, -13.966], [-2.522, 7.313, -13.918], [-9.834, 4.965, -13.76], [-6.349, 6.02, -13.476], [2.109, 3.703, -13.416], [-1.753, 2.221, -12.446], [-8.587, 7.194, -12.259], [0.69, 1.486, -12.378], [-4.128, 4.657, -12.257], [-7.97, 10.222, -12.236], [-6.246, 8.33, -12.162], [-0.022, 4.086, -12.131], [-7.923, 4.54, -12.025], [-5.986, 2.974, -11.939], [-10.064, 7.11, -10.112], [-1.998, 1.349, -10.081], [0.023, 5.572, -10.108], [-1.916, 7.089, -10.035], [-3.971, 5.757, -10.037], [-8.009, 11.283, -9.988], [-5.982, 7.156, -9.96], [-8.005, 5.738, -9.908], [-2.004, 2.81, -8.068], [1.983, 2.811, -8.066], [-3.988, 4.263, -8.055], [-0.005, 4.246, -8.034], [-5.981, 2.822, -8.025], [-8.046, 9.886, -7.978], [-5.997, 8.561, -7.974], [-7.986, 4.246, -7.974], [-6.02, 7.095, -6.02], [-2.007, 7.095, -6.02], [-10.033, 7.095, -6.02], [-2.007, 1.419, -6.02], [-8.027, 5.676, -6.02], [-4.013, 5.676, -6.02], [0.0, 0.0, -6.02], [0.0, 5.676, -6.02], [-8.027, 4.257, -4.013], [-4.013, 4.257, -4.013], [-8.027, 9.932, -4.013], [0.0, 4.257, -4.013], [-6.02, 8.514, -4.013], [-6.02, 2.838, -4.013], [2.007, 2.838, -4.013], [-2.007, 2.838, -4.013], [-6.02, 7.095, -2.007], [-2.007, 7.095, -2.007], [-10.033, 7.095, -2.007], [-2.007, 1.419, -2.007], [-8.027, 5.676, -2.007], [-4.013, 5.676, -2.007], [0.0, 0.0, -2.007], [0.0, 5.676, -2.007], [-8.027, 4.257, 0.0], [-4.013, 4.257, 0.0], [-8.027, 9.932, 0.0], [0.0, 4.257, 0.0], [-6.02, 8.514, 0.0], [-6.02, 2.838, 0.0], [2.007, 2.838, 0.0], [-2.007, 2.838, 0.0], [-6.02, 7.095, 2.007], [-2.007, 7.095, 2.007], [-10.033, 7.095, 2.007], [-2.007, 1.419, 2.007], [-8.027, 5.676, 2.007], [-4.013, 5.676, 2.007], [0.0, 0.0, 2.007], [0.0, 5.676, 2.007], [-8.027, 4.257, 4.013], [-4.013, 4.257, 4.013], [-8.027, 9.932, 4.013], [0.0, 4.257, 4.013], [-6.02, 8.514, 4.013], [-6.02, 2.838, 4.013], [2.007, 2.838, 4.013], [-2.007, 2.838, 4.013], [-6.02, 7.095, 6.02], [-2.007, 7.095, 6.02], [-10.033, 7.095, 6.02], [-2.007, 1.419, 6.02], [-8.027, 5.676, 6.02], [-4.013, 5.676, 6.02], [0.0, 0.0, 6.02], [0.0, 5.676, 6.02], [-2.042, 2.944, 7.868], [-0.068, 4.362, 8.065], [-8.06, 10.011, 7.996], [-7.921, 4.223, 8.016], [-10.134, 8.519, 8.051], [-5.944, 2.687, 8.113], [-4.039, 4.334, 8.155], [-5.95, 8.389, 8.272], [-0.713, 6.08, 9.741], [-2.489, 1.554, 9.831], [-7.37, 5.835, 9.904], [3.266, 5.48, 10.128], [-7.979, 8.549, 10.051], [-2.966, 7.025, 10.127], [1.574, 2.051, 10.425], [-2.625, 4.192, 10.532], [-0.023, 4.339, 11.268], [-4.893, 9.714, 11.162], [-5.172, 4.395, 11.011], [-5.256, 7.028, 11.52], [-0.708, 1.896, 11.902], [-0.085, 7.709, 11.864], [-10.938, 5.43, 11.851], [2.451, 4.129, 12.159], [-8.677, 6.744, 12.063], [-2.756, 8.52, 12.22], [-7.131, 8.726, 12.557], [-1.976, 5.918, 12.495], [-6.92, 5.202, 12.908], [-2.423, 3.456, 13.281], [1.473, 2.232, 13.496], [1.8, 6.202, 13.573], [-0.019, 4.244, 14.032], [-5.057, 9.725, 13.866], [-3.94, 6.989, 13.916], [-4.759, 4.45, 13.953], [-0.286, 7.109, 14.482], [-6.355, 7.141, 14.515], [2.52, 4.264, 15.156], [0.221, 0.5, 14.728], [-8.88, 7.188, 15.097], [-7.104, 9.448, 15.322], [-2.148, 5.303, 15.21], [-1.646, 2.308, 15.465], [-2.461, 8.165, 15.46], [-7.276, 5.006, 15.512], [-4.58, 5.882, 16.484], [-5.108, 8.599, 16.654], [1.162, 2.719, 16.574], [-9.936, 5.607, 16.772], [0.715, 5.724, 16.522], [-3.953, 3.113, 16.519], [-1.747, 6.72, 17.562], [-6.45, 3.892, 17.626], [-7.88, 9.419, 17.718], [-7.112, 6.728, 17.518], [-0.471, 0.812, 17.576], [-1.095, 3.864, 17.512], [-8.681, 4.619, 18.876], [-9.403, 7.475, 18.782], [-2.676, 1.807, 18.606], [1.874, 4.627, 18.681], [-3.298, 4.76, 18.59], [-4.01, 7.506, 18.827], [-5.672, 5.549, 19.558], [-6.357, 8.35, 19.716], [0.292, 2.639, 19.569], [-11.008, 5.49, 19.766], [-0.384, 5.532, 19.577], [-4.894, 2.726, 19.489], [-2.587, 6.54, 20.845], [-7.107, 3.493, 20.742], [-8.69, 9.305, 20.701], [-8.045, 6.337, 20.703], [-1.268, 0.76, 20.728], [-1.944, 3.615, 20.683]]}}], "notes_on_the_results": {"notes": ["the chemical potentials given are in the middle of the range that the two crystals allow; the search could add or remove atoms at those, as if from a reservoir, and the interface energy includes what that gained; had the two crystals been their only source, with pure elements left over, the same cells would give about 0.3 J/m², or less if those elements reacted in turn", "at hole barriers under 0.02 eV the Fermi level is inside r²SCAN's own valence band, whose holes may hold the barrier up", "in all of its cells the two crystals have mixed, so the interface isn't abrupt: the barrier there is that of the mixed layer found, and not of the contact's own crystal and face, and the interface energy includes the heat of that reaction, as far as this thin cell and short search let it go"]}, "run_times": ["structure search with the learned potential PET-MAD, 5 runs (139 to 252 atoms): 587 to 848 s each on 16 vCPUs (AMD EPYC).", "r²SCAN relaxation in our DFT code (175 atoms): 2,244 s on 16 vCPUs (Intel Xeon).", "r²SCAN single point in our DFT code (175 atoms): 547 s on 60 vCPUs (AMD EPYC).", "r²SCAN relaxation in our DFT code, 3 runs (188 to 252 atoms): 254 to 2,043 s each on 60 vCPUs (AMD EPYC, Intel Xeon).", "r²SCAN single point in our DFT code, 3 runs (188 to 252 atoms): 139 to 320 s each on 60 vCPUs (AMD EPYC)."]}